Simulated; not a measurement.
{"formula": "Cs2CeV3F12", "space_group": "R-3m", "property": "orbital make-up of the electronic states", "method": {"name": "r²SCAN+U (U = 1 eV on Ce and 1 eV on V), with Löwdin's projections of the states", "program": "dft", "known_error": "We haven't tested it with a U on an f shell, and without a U another choice of orbitals often changes a share by 10 to 60% of itself, and typically moves a centre by 0.1 eV, or by 0.3 for an early metal's d and 0.7 for a metal's p."}, "notes": ["The DFT code projects the states on free atoms' orbitals, made orthogonal by Löwdin's method, and our own script averages over energy, so counts and shares are approximate.", "The remaining notes are on the crystal's structure and ground state.", "r²SCAN+U can choose the wrong magnetic order, or give one to a crystal that really has none."], "caution": "The crystal's structure or ground state is in some doubt; see the notes after the results.", "values": {"filled_shells": null, "shares_at_the_fermi_level_percent": null}, "structure": {"cell": {"a": 7.667, "c": 18.068}, "sites": [["Cs", "6c", 0, 0, 0.3886], ["Ce", "3a", 0, 0, 0], ["V", "9d", 0.5, 0, 0.5], ["F", "18h", 0.1243, 0.8757, 0.1574], ["F", "18h", 0.1616, 0.8384, 0.9465]], "relaxed_in": "r²SCAN+U (U = 1 eV on Ce and 1 eV on V)", "starting_structure": "a calculated one from the Alexandria database"}, "ground_state": {"method": "r²SCAN+U", "program": "dft", "energy_above_hull_meV_per_atom": 40, "magnetic_order": "antiferromagnetic"}, "notes_on_the_results": {"notes": ["A run for this analysis departs from the ground state's: the energy differs by over 25 meV per atom. So one of the two isn't converged, or they are in different states. For that reason its figures, which follow, don't count as the crystal's values. Filled states per atom, of the shells that this analysis covers, with their centre, and in brackets their mean energies around the 10% and the 90% mark: Cs 5p, 6.0 electrons at −9.37 eV (−9.63 to −8.50); Ce 5d, 0.9 electrons at −6.94 eV (−7.67 to −5.96); Ce 4f, 1.2 electrons at −0.40 eV (−5.14 to 0.00); V 3d, 3.2 electrons at −1.82 eV (−7.25 to −0.29); F 2p, 5.6 electrons at −6.36 eV (−7.56 to −5.40). Energies are from the Fermi level, and states are counted down to −12 eV, or −17 for Cs 5p. A shell may have gaps between its marks, and a little weight in a distant band can pull either one far out. The d shell of Ce is wide enough to take in part of its neighbours' states, so its count can be too high. The U lowers the filled states of the shell that it acts on and raises the empty ones, so these figures depend on its size.", "A run for this analysis departs from the ground state's: the energy differs by over 25 meV per atom. So one of the two isn't converged, or they are in different states. For that reason its figures, which follow, don't count as the crystal's values. States at the Fermi level, per eV and per atom of each element: Ce 5d 0.000, Ce 4f 1.741, V 3d 0.110 and F 2p 0.005. So the states there are 81% Ce 4f, 15% V 3d and 3% F 2p. All the states, of both spins, per eV and atom: 0.119 at the Fermi level. Below it they average 0.394 over 0.3 eV and 0.335 over 1.5 eV, and above it 0.363 and 0.147. Averaged over about 0.1 eV, the curve that gives those means has 0.742 at its own Fermi level, so the figures at the Fermi level depend much on how the states are smeared and sampled. Within 1.5 eV of the Fermi level, and averaged over about 0.1 eV, that density is highest (0.74) at the Fermi level, and stays above half of that from −0.13 to +0.13 eV. Unaveraged, it is under 0.002, as in a gap or a very light band, from about −5.13 to −0.98 eV. The empty d shell of Cs isn't projected on, though those of Ca, Sr and Ba are. So the other atoms' figures take in part of that weight, and can read up to about a fifth higher than they would beside one of those three. The U lowers the filled states of the shell that it acts on and raises the empty ones, so these figures depend on its size.", "The remaining notes are on the crystal's structure and ground state.", "The electrons with a U may settle in several states, and this is the lowest that a search found in this cell.", "The ground state's Fermi level lies about 0.3 eV below a gap of about 0.9 eV, with 2 holes between them for every 36 atoms.", "The crystal comes out as a metal with its U, which suits insulators: a U favours moments, and an order of charges or orbitals that would open a gap can be missed."]}, "run_times": {"this_property": ["r²SCAN+U single point with density of states (36 atoms, 5×5×5 k-mesh, 10×10×10 k-mesh for the density of states, spin-polarised): 15 min on 16 vCPUs (Intel Xeon).", "r²SCAN+U single point with density of states (36 atoms, 7×7×7 k-mesh, 10×10×10 k-mesh for the density of states, spin-polarised): 14 min on 32 vCPUs (Intel Xeon).", "Together these used 11 vCPU-hours."]}}